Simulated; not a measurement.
{"formula": "La6InSb", "space_group": "P4/mmm", "property": "Mössbauer parameters", "of": {"nucleus": "121Sb"}, "method": {"name": "r²SCAN", "program": "dft", "known_error": "In our tests its isomer shifts missed 16 measured ones by 0.5 mm/s on average, and its quadrupole couplings missed 83 measured ones of various elements, three of them Sb's, by 10% in the median."}, "notes": ["The parameters are for atoms at rest. Velocities are for the γ ray of 37.13 keV. The coupling is eQVzz, for the ground level's tabulated quadrupole moment Q of −543 mb (Stone, IAEA, INDC(NDS)-0833, 2021).", "The hyperfine field rests on the calculated magnetic order, leaves out its orbital and dipolar parts, and isn't given as a value. At Sb in Pd₂MnSb it was 15% too large (Phys. Rev. C 13, OSTI 7362589).", "The isomer shift is against InSb, from the density at the nucleus by a straight line that is fitted to the measured shifts of 16 sites. In our tests that line put InSb itself at +0.47 mm/s, and not at zero. How well it ranks similar crystals hasn't been tested.", "Spin–orbit coupling is left out, which can move the gradients at and beside In and Sb. In our tests it moved some heavy elements' by next to nothing, and Bi's in Bi₂Se₃ by over half.", "The gradients are those of the magnetic state, whose order, uneven filling of the orbitals or slight distortion can give a site a gradient or an asymmetry that the structure's symmetry forbids.", "The remaining notes are on the crystal's structure and ground state.", "r²SCAN can give a metal moments that are too large, or that the real one lacks, and can choose the wrong order."], "values": {"sites": {"Sb": {"isomer_shift_mm_per_s": 1.47, "quadrupole_coupling_mm_per_s": 0.67, "Vzz_1e21_V_per_m2": -1.53, "asymmetry": 0, "Vzz_axis": "along c", "contact_hyperfine_field_T": null}}}, "structure": {"cell": {"a": 5.05, "c": 10.073}, "sites": [["La", "1a", 0, 0, 0], ["La", "1b", 0, 0, 0.5], ["La", "4i", 0, 0.5, 0.2531], ["In", "1c", 0.5, 0.5, 0], ["Sb", "1d", 0.5, 0.5, 0.5]], "relaxed_in": "r²SCAN", "starting_structure": "a calculated one from the Alexandria database"}, "ground_state": {"method": "r²SCAN", "program": "dft", "energy_above_hull_meV_per_atom": 51, "magnetic_order": "ferromagnetic"}, "notes_on_the_results": {"notes": ["At Sb the calculation gives a contact hyperfine field of +1.4 T, counted as positive along the crystal's net spin moment.", "By Löwdin's projections, Sb's valence shell holds 1.52 s and 3.66 p electrons, of which the p orbital along the axis of Vzz holds 1.23 electrons, and the two across it 1.22 each on average. These counts move charge from anions to cations, so they compare only between sites with like neighbours, and to about 0.03 electron. In our tests an imbalance of under 0.2 electron followed the gradient poorly. In a few test crystals an s electron was worth about −19 mm/s of shift, and a p electron +1."]}, "run_times": {"this_property": ["r²SCAN single point with electric field gradients, 2 runs (8 atoms, spin-polarised): 41 s (810 k-points) and 75 s (1,536 k-points) on 16 vCPUs (AMD EPYC).", "r²SCAN single point (8 atoms, 392 k-points, spin-polarised): 1.9 min on 4 vCPUs (AMD EPYC).", "Together these used 39 vCPU-minutes."]}}